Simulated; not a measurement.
{"material": "amorphous SiO₂/largely crystalline HfO₂ with an oxide layer of 75% In and 25% Ti", "family": "dipole layers between amorphous silica and largely crystalline hafnia", "design": {"dopant": "In", "codopant": "Ti", "share": 25}, "added_cations_1e14_per_cm2": {"In": 5.44, "Ti": 1.81}, "method": "Learned potentials made this structure. NEP89 quenched the two films, and PET-MAD relaxed them, and then, with every mass set to 25 u, melted the middle of the stack at 5000 K, held it at 3200 K for 4.5 ps, cooled it to 1400 K in 9 ps and then to 100 K, and relaxed it. r²SCAN at 500 eV (PAW, Γ point, dipole correction) then relaxed it for up to 12 steps, towards 0.12 eV/Å. Atoms tagged 0 stayed where the potentials put them, and those tagged 2 moved as one body. The undoped stacks' and crystalline oxides' values were calculated beforehand in the DFT code, with the same PAW files. A threshold shift is the vacuum step of a blank, which is the same stack with a layer of HfO₂, less this stack's.", "check_against_measurements": "This method missed its check: for six elements, differences between mean shifts were 0.32 V off, where 0.25 was allowed and predicting no change gives 0.44. That supports a large change's direction, and not its size. The other quantities are unchecked. No measured shift was compared for In. Measured with Ti alone, in other stacks: about +0.25 V for 1 nm of its oxide (Maeng et al., Applied Physics Letters 96, 082905, 2010).", "limits": "There is no silicon channel, gate metal or fixed charge, and the layer was put at the interface by hand. The potentials have no explicit long-range electrostatics. PET-MAD's energies favour large dipoles more than r²SCAN's do, so it probably exaggerates differences between layers. The slab's free faces can set its gap. The melt's height is fixed by an assumed volume for each oxide, which the added thickness mostly repeats.", "note": "This is one small glass. Its step scatters from glass to glass by 0.6 to 1.2 V, depending on the layer, so only the mean of many is a prediction. A state's shares are as the DFT code divides it among the atoms, and another division would give other shares.", "zero_of_the_shifts": "The blank only adds HfO₂ to HfO₂, which should shift nothing, yet its vacuum step lies 0.26 ± 0.05 V from that of the stack with no layer, for an unknown cause. So the zero of these shifts is unsure by about that much, and those from the blank were mostly more negative than the measured ones. This layer's mean shift is negative from the blank and positive from the stack with no layer, so the calculation doesn't show which way it moves a threshold.", "threshold_shift_of_all_cells_V": {"mean": -0.043, "standard_error": 0.065, "cells": 127, "mean_from_the_stack_with_no_layer": 0.22}, "r2SCAN": {"vacuum_step_hafnia_less_silica_eV": -2.161, "slab_gap_eV": 3.155, "highest_filled_state_shares": {"Si": 0.03, "O": 0.96, "Hf": 0.0, "In": 0.0, "Ti": 0.0}, "lowest_empty_state_shares": {"Si": 0.03, "O": 0.48, "Hf": 0.05, "In": 0.29, "Ti": 0.15}, "threshold_shift_V": 1.001, "largest_force_left_eV_per_angstrom": 0.101, "dopants": {"In": {"effective_coordination_number": 4.23, "oxygen_bond_angstrom": 2.081, "share_of_its_oxygens_on_Si": 0.54, "share_of_its_oxygens_on_Hf": 0.58}, "Ti": {"effective_coordination_number": 4.05, "oxygen_bond_angstrom": 1.865, "share_of_its_oxygens_on_Si": 0.22, "share_of_its_oxygens_on_Hf": 0.67}}, "Si_O_Si_bridges": 40, "oxygens_on_one_Si": 16, "O_O_bonds": 0}, "structure_from_the_learned_potentials": {"cell_angstrom": [10.5, 10.5, 29.0], "elements": "Si Si O O Si O Si O Si Si O O O O O O Si O O Si O O Si O O O O O Si O O O O Si O O Si Si O O Si O Si Si O O Si Si O O O O O O Si O O O O O O O Si O O Si O Si Si O O Si O O O O O O Hf O Hf O O O Hf O O O O O O O Hf O O Hf O O O Hf O Hf Hf Hf Hf O Hf O Hf Hf O Hf O O O O O Hf O O Hf Hf O O Hf Hf O O O O O O O O O Hf Hf O O O Hf O Hf Hf O In O O In In O O Ti O O O Ti O In O O In O O In", "tags": "010100001110000111011110010011111110011000011100010101100011100111101110222111122111211111221222111121221221211221212112212121111211122211211112111111111111111111111", "positions_angstrom": [[4.026, 0.804, 6.037], [10.065, 3.44, 13.001], [7.85, 9.579, 5.19], [8.131, 5.936, 9.935], [6.425, 9.243, 5.948], [7.815, 1.216, 8.404], [9.622, 6.257, 5.866], [5.628, 2.714, 8.684], [4.799, 7.668, 10.752], [4.793, 5.09, 12.686], [4.359, 7.909, 14.881], [0.784, 2.546, 5.346], [5.471, 4.987, 5.397], [0.204, 5.222, 5.165], [9.85, 6.064, 7.484], [6.132, 7.586, 9.8], [7.028, 2.25, 9.308], [1.597, 2.842, 15.832], [6.724, 6.075, 7.458], [6.716, 6.222, 9.099], [10.411, 4.561, 9.71], [3.474, 3.95, 10.022], [10.18, 5.867, 15.11], [9.876, 7.841, 5.519], [8.093, 5.905, 5.356], [4.568, 9.192, 11.352], [2.8, 4.302, 5.285], [1.184, 4.244, 7.358], [8.89, 4.525, 10.284], [6.704, 1.654, 10.788], [1.352, 6.603, 8.846], [1.984, 1.593, 9.535], [4.237, 3.306, 15.264], [4.66, 4.016, 8.979], [5.68, 5.106, 9.575], [3.598, 0.368, 7.57], [8.024, 10.09, 8.314], [1.991, 7.94, 9.565], [4.906, 6.51, 11.916], [4.524, 2.376, 5.88], [1.084, 0.961, 5.649], [5.212, 10.276, 5.564], [9.383, 9.387, 5.76], [1.192, 9.094, 12.291], [10.476, 4.766, 13.898], [5.522, 3.796, 11.96], [1.238, 4.073, 5.746], [2.177, 0.593, 8.359], [4.113, 4.438, 7.538], [6.466, 1.717, 13.31], [6.049, 7.687, 5.55], [1.963, 9.439, 8.922], [2.629, 0.649, 5.168], [8.296, 9.531, 9.78], [5.578, 4.243, 15.46], [6.734, 9.429, 7.55], [9.28, 9.691, 7.366], [1.032, 0.646, 7.236], [8.061, 3.459, 9.449], [5.575, 5.201, 14.139], [1.281, 8.055, 11.05], [10.432, 10.447, 5.067], [4.257, 4.004, 5.98], [6.027, 0.394, 15.656], [9.062, 3.997, 11.83], [3.854, 10.347, 12.222], [10.195, 9.644, 12.458], [0.467, 5.274, 8.378], [5.766, 2.204, 11.981], [9.84, 7.361, 14.567], [1.815, 8.441, 13.664], [6.55, 6.152, 5.863], [5.427, 9.874, 23.121], [7.893, 8.455, 21.778], [2.877, 9.998, 23.234], [6.345, 7.163, 18.625], [0.872, 6.78, 19.406], [0.086, 1.08, 21.234], [2.073, 3.027, 17.984], [10.4, 10.025, 23.277], [9.729, 1.451, 22.924], [4.223, 9.252, 17.267], [0.175, 8.363, 21.302], [3.201, 4.683, 17.483], [9.496, 4.788, 22.791], [7.171, 7.89, 15.723], [7.94, 4.94, 18.398], [8.82, 6.677, 20.139], [4.26, 1.44, 11.791], [0.2, 4.796, 21.191], [2.988, 6.655, 23.162], [7.917, 4.603, 21.607], [4.721, 1.378, 19.354], [0.492, 3.114, 23.071], [8.362, 6.48, 23.252], [6.648, 10.059, 21.551], [5.719, 5.189, 16.806], [5.884, 2.912, 18.59], [5.329, 5.177, 20.967], [1.963, 6.316, 17.762], [5.456, 1.399, 21.315], [4.927, 8.526, 18.963], [4.132, 8.337, 22.672], [1.822, 3.11, 21.545], [7.646, 1.424, 14.889], [2.645, 8.364, 21.258], [1.533, 10.061, 21.628], [3.528, 1.469, 17.618], [4.184, 1.151, 22.925], [10.103, 1.119, 19.218], [1.962, 8.167, 16.874], [9.554, 8.13, 22.829], [0.302, 6.54, 23.133], [5.383, 8.267, 21.046], [2.722, 4.902, 21.317], [9.053, 2.836, 19.342], [5.709, 1.841, 23.933], [4.774, 4.829, 18.86], [10.397, 9.823, 15.939], [8.579, 3.06, 23.633], [6.858, 6.429, 21.734], [9.688, 4.889, 19.402], [7.968, 0.97, 22.203], [0.929, 9.768, 19.35], [4.251, 5.038, 22.826], [6.05, 9.064, 14.538], [8.951, 5.41, 16.02], [6.083, 10.27, 19.526], [3.703, 6.71, 18.883], [3.408, 3.115, 22.995], [8.853, 10.085, 19.493], [3.63, 3.233, 19.549], [0.651, 4.64, 18.042], [5.48, 6.867, 23.108], [2.662, 1.246, 21.403], [1.615, 6.565, 21.564], [7.47, 6.474, 17.132], [8.815, 1.612, 16.634], [5.94, 4.394, 23.613], [1.116, 2.671, 19.698], [2.364, 10.076, 17.83], [3.514, 10.168, 19.511], [9.749, 8.314, 19.343], [6.769, 2.908, 22.693], [4.293, 10.253, 13.776], [0.26, 1.298, 15.619], [6.834, 3.218, 15.651], [3.526, 7.436, 9.804], [2.243, 4.309, 14.594], [8.369, 9.218, 11.728], [1.017, 2.889, 12.556], [9.422, 2.287, 13.977], [2.809, 8.697, 15.173], [9.132, 7.835, 17.447], [0.932, 1.21, 17.678], [2.439, 0.026, 15.656], [9.112, 8.688, 15.6], [2.243, 10.371, 12.026], [4.155, 1.222, 15.566], [6.779, 8.665, 12.77], [3.236, 4.656, 12.882], [7.71, 3.02, 17.667], [8.15, 9.99, 14.587], [1.248, 5.862, 15.715], [2.428, 2.704, 11.133]]}, "structure_after_r2SCAN": {"cell_angstrom": [10.5, 10.5, 29.0], "elements": "Si Si O O Si O Si O Si Si O O O O O O Si O O Si O O Si O O O O O Si O O O O Si O O Si Si O O Si O Si Si O O Si Si O O O O O O Si O O O O O O O Si O O Si O Si Si O O Si O O O O O O Hf O Hf O O O Hf O O O O O O O Hf O O Hf O O O Hf O Hf Hf Hf Hf O Hf O Hf Hf O Hf O O O O O Hf O O Hf Hf O O Hf Hf O O O O O O O O O Hf Hf O O O Hf O Hf Hf O In O O In In O O Ti O O O Ti O In O O In O O In", "tags": "010100001110000111011110010011111110011000011100010101100011100111101110222111122111211111221222111121221221211221212112212121111211122211211112111111111111111111111", "positions_angstrom": [[4.026, 0.804, 6.037], [10.019, 3.482, 12.933], [7.85, 9.579, 5.19], [8.14, 5.963, 9.92], [6.425, 9.243, 5.948], [7.815, 1.216, 8.404], [9.622, 6.257, 5.866], [5.628, 2.714, 8.684], [4.793, 7.716, 10.668], [4.758, 5.132, 12.573], [4.357, 7.942, 14.777], [0.784, 2.546, 5.346], [5.471, 4.987, 5.397], [0.204, 5.222, 5.165], [9.85, 6.064, 7.484], [6.138, 7.615, 9.75], [7.041, 2.268, 9.287], [1.466, 2.986, 15.713], [6.724, 6.075, 7.458], [6.724, 6.24, 9.085], [10.418, 4.551, 9.708], [3.495, 3.987, 10.017], [10.124, 5.934, 14.99], [9.876, 7.841, 5.519], [8.093, 5.905, 5.356], [4.55, 9.246, 11.257], [2.8, 4.302, 5.285], [1.184, 4.244, 7.358], [8.878, 4.542, 10.234], [6.751, 1.701, 10.787], [1.346, 6.602, 8.839], [1.988, 1.621, 9.514], [4.181, 3.368, 15.162], [4.68, 4.03, 8.97], [5.699, 5.119, 9.569], [3.598, 0.368, 7.57], [8.024, 10.09, 8.314], [1.986, 7.951, 9.528], [4.86, 6.558, 11.831], [4.524, 2.376, 5.88], [1.084, 0.961, 5.649], [5.212, 10.276, 5.564], [9.383, 9.387, 5.76], [1.196, 9.142, 12.22], [10.407, 4.833, 13.788], [5.526, 3.836, 11.906], [1.238, 4.073, 5.746], [2.177, 0.593, 8.359], [4.113, 4.438, 7.538], [6.375, 1.738, 13.29], [6.049, 7.687, 5.55], [1.943, 9.46, 8.92], [2.629, 0.649, 5.168], [8.292, 9.541, 9.783], [5.512, 4.315, 15.343], [6.734, 9.429, 7.55], [9.28, 9.691, 7.366], [1.032, 0.646, 7.236], [8.061, 3.494, 9.367], [5.512, 5.275, 14.035], [1.299, 8.06, 11.024], [10.432, 10.447, 5.067], [4.257, 4.004, 5.98], [6.01, 0.426, 15.598], [9.001, 3.994, 11.771], [3.839, 10.402, 12.119], [10.214, 9.712, 12.406], [0.467, 5.274, 8.378], [5.751, 2.245, 11.93], [9.788, 7.421, 14.418], [1.824, 8.498, 13.594], [6.55, 6.152, 5.863], [5.299, 10.006, 22.935], [7.765, 8.586, 21.593], [2.749, 10.129, 23.048], [6.362, 7.432, 18.427], [0.833, 6.939, 19.251], [-0.06, 1.208, 21.046], [1.95, 3.149, 17.808], [10.272, 10.157, 23.092], [9.601, 1.582, 22.739], [4.121, 9.402, 17.054], [0.054, 8.498, 21.126], [3.105, 4.786, 17.32], [9.368, 4.92, 22.606], [7.162, 7.969, 15.558], [7.8, 5.061, 18.292], [8.765, 6.79, 19.989], [4.256, 1.484, 11.713], [0.088, 4.916, 21.021], [2.86, 6.787, 22.976], [7.789, 4.734, 21.422], [4.605, 1.484, 19.174], [0.364, 3.246, 22.885], [8.234, 6.612, 23.066], [6.52, 10.191, 21.366], [5.646, 5.282, 16.678], [5.765, 3.013, 18.406], [5.214, 5.293, 20.781], [1.894, 6.443, 17.605], [5.328, 1.53, 21.13], [4.844, 8.652, 18.756], [4.004, 8.469, 22.487], [1.694, 3.242, 21.36], [7.601, 1.464, 14.835], [2.517, 8.496, 21.073], [1.405, 10.192, 21.442], [3.422, 1.591, 17.454], [4.056, 1.282, 22.739], [9.962, 1.234, 19.007], [1.901, 8.286, 16.734], [9.426, 8.261, 22.644], [0.174, 6.672, 22.948], [5.25, 8.4, 20.851], [2.594, 5.034, 21.132], [8.92, 2.95, 19.216], [5.581, 1.973, 23.747], [4.662, 4.883, 18.694], [10.341, 9.906, 15.841], [8.451, 3.192, 23.448], [6.73, 6.561, 21.549], [9.577, 4.982, 19.248], [7.84, 1.102, 22.018], [0.812, 9.906, 19.185], [4.123, 5.17, 22.641], [6.011, 9.115, 14.399], [8.894, 5.475, 15.906], [5.975, 10.414, 19.341], [3.675, 6.83, 18.672], [3.28, 3.246, 22.81], [8.743, 10.181, 19.296], [3.506, 3.34, 19.404], [0.552, 4.782, 17.904], [5.352, 6.998, 22.923], [2.534, 1.378, 21.218], [1.487, 6.696, 21.378], [7.408, 6.579, 16.977], [8.754, 1.67, 16.583], [5.812, 4.525, 23.427], [0.979, 2.792, 19.514], [2.239, 10.201, 17.654], [3.4, 10.279, 19.319], [9.664, 8.429, 19.162], [6.641, 3.039, 22.508], [4.253, 10.276, 13.691], [0.232, 1.363, 15.43], [6.78, 3.302, 15.526], [3.533, 7.476, 9.712], [2.195, 4.389, 14.468], [8.364, 9.31, 11.741], [0.987, 2.93, 12.535], [9.372, 2.33, 13.906], [2.836, 8.806, 15.065], [9.106, 7.893, 17.271], [0.838, 1.324, 17.507], [2.355, 0.163, 15.478], [9.078, 8.759, 15.445], [2.232, 10.419, 11.942], [4.14, 1.278, 15.451], [6.727, 8.668, 12.657], [3.201, 4.676, 12.756], [7.618, 3.148, 17.524], [8.123, 10.063, 14.392], [1.188, 5.957, 15.582], [2.375, 2.782, 11.079]]}, "run_times": ["melt and quench of 2 cells with the learned potential PET-MAD, 64 runs (165 atoms): 2,012 to 5,506 s each on 4 vCPUs (AMD EPYC, Intel Xeon).", "r²SCAN relaxation, 127 runs (165 atoms): 102 to 1,129 s each on 16 vCPUs (AMD EPYC, Intel Xeon).", "HSE06 single point, 4 runs (165 atoms): 474 to 1,427 s each on 16 vCPUs (AMD EPYC, Intel Xeon)."]}